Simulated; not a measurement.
{"formula": "CuCo5Te8", "space_group": "F-43m", "property": "magnetocrystalline anisotropy and orbital moments", "method": {"name": "r²SCAN with spin–orbit coupling, by second variation with a local stand-in for r²SCAN's exchange–correlation kernel in the spins' response", "program": "dft", "known_error": "We haven't tested its orbital moments against measurements."}, "notes": ["Orbital moments are means over a site's atoms, within atomic spheres, in second variation, and positive where parallel to the atom's spin.", "The finest k-mesh has 125 points, with 169 empty bands and a smearing of 0.1 eV.", "An element's sites are numbered as they come in the structure.", "The remaining notes are on the crystal's structure and ground state.", "r²SCAN can give a metal moments that are too large, or that the real one lacks, and can choose the wrong order.", "r²SCAN puts the magnetic metals Cr, Fe and Co too low in energy beside many of their compounds, so this crystal's energy above the hull may be too high."], "values": {"anisotropy_constant_MJ_per_m3": null, "spin_magnetisation_T": 0.07, "orbital_moments_μB": {"spins along a": {"Co1": 0.154, "Te1": 0.006}}}, "structure": {"cell": {"a": 10.702}, "sites": [["Cu", "4a", 0, 0, 0], ["Co", "4c", 0.25, 0.25, 0.25], ["Co", "16e", 0.6255, 0.6255, 0.6255], ["Te", "16e", 0.386, 0.386, 0.386], ["Te", "16e", 0.8625, 0.8625, 0.8625]], "relaxed_in": "r²SCAN", "starting_structure": "a calculated one, made by putting other elements into a structure from the Materials Project or the Crystallography Open Database and relaxing it with the learned potential PET-OMat"}, "ground_state": {"method": "r²SCAN", "program": "dft", "energy_above_hull_meV_per_atom": 28, "magnetic_order": "ferromagnetic"}, "notes_on_the_results": {"notes": ["Spin–orbit coupling is added to the collinear state by second variation. In r²SCAN the spin moments within atomic spheres are Co1 1.80, Co2 0.07 μB.", "The crystal and its order are cubic, so to second order in the coupling no direction is favoured. The fourth-order constant that is left isn't calculated. In a metal it is usually some hundredths of a MJ/m³, but can be much more where an atom has a large orbital moment."]}, "run_times": {"this_property": ["r²SCAN single point with force-theorem magnetic anisotropy (14 atoms, 5×5×5 k-mesh, spin-polarised): 3.7 min on 4 vCPUs (Intel Xeon)."]}}